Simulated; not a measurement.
{"formula": "Y2Ni2In3", "space_group": "C2/m", "property": "plasma frequency and Fermi velocity", "method": {"name": "r²SCAN", "program": "The DFT code and BoltzTraP2 26.3.1", "known_error": "In our tests on 28 metals, its plasma frequencies missed the measured ones by 13% in the median and were mostly too high, most of all in the magnets Fe and FeSn, at 1.7 and 2.6 times the measured."}, "notes": ["BoltzTraP2 interpolated the bands from 1102 irreducible k-points. The sums over the Fermi surface are at 300 K, without spin–orbit coupling. The plasma frequency is Drude's, unscreened. All electrons are taken to have one mean free path λ, which isn't calculated. Correlations that make electrons heavier are left out."], "values": {"plasma_frequency_eV": 3.74, "rms_fermi_velocity_1e5_m_per_s": 3.74, "resistivity_times_mean_free_path_1e-16_ohm_m2": 14.6, "lowest_plasma_frequency_eV": 3.47, "highest_plasma_frequency_eV": 3.95, "resistivity_times_mean_free_path_along_best_axis_1e-16_ohm_m2": 13.5, "resistivity_times_mean_free_path_along_worst_axis_1e-16_ohm_m2": 16.8}, "structure": {"cell": {"a": 10.252, "b": 4.245, "c": 7.266, "beta": 114.4}, "sites": [["Y", "4i", 0.3536, 0, 0.2065], ["Ni", "4i", 0.3579, 0, 0.7976], ["In", "2a", 0, 0, 0], ["In", "4i", 0.1319, 0, 0.448]], "relaxed_in": "r²SCAN", "starting_structure": "a calculated one from the Alexandria database"}, "ground_state": {"method": "r²SCAN", "program": "dft", "energy_above_hull_meV_per_atom": 64, "magnetic_order": "none"}, "notes_on_the_results": {"notes": ["The plasma frequency is 3.95 eV along b, 3.79 at 3° from a and 3.47 at 3° from the normal to the ab plane, with a root mean square of 3.74. On their own k-mesh, these sums have 0.79 states per eV and atom at the Fermi level.", "The resistivity times λ is 13.5 × 10⁻¹⁶ Ω m² along b, 14.0 at 7° from the normal to the bc plane and 16.8 at 7° from c, with a harmonic mean of 14.6."]}, "run_times": {"this_property": ["r²SCAN single point with band energies, 5 runs (7 atoms, 360 k-points): from 6 s (bands at 144 k-points) to 19 s (bands at 1,102 k-points) on 16 vCPUs (AMD EPYC), summing to 61 s.", "BoltzTraP2, band interpolation and Boltzmann transport, 3 runs (7 atoms, 5 bands): from 4 s (144 irreducible k-points) to 8 s (1,102 irreducible k-points) on 4 vCPUs (Intel Xeon), summing to 17 s.", "Together these used 17 vCPU-minutes."]}}